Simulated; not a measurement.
{"formula": "PbS", "space_group": "Fm-3m", "property": "sound speeds, the Debye temperature, and rough estimates of the thermal conductivity", "method": {"name": "Christoffel's equation for sound, starting from the crystal as relaxed in r²SCAN", "program": "dft", "run_in": "r²SCAN", "by_quantity": ["Debye temperature, longitudinal speed of sound, transverse speed of sound: r²SCAN, from the elastic constants"], "in_general": "The elastic constants, from strained cells in the ground state's own method, give the speeds and the Debye temperature. Cahill's model gives the conductivity of a glass, and Slack's formula a rough one for the crystal, with no scattering calculated and the anharmonicity guessed from Poisson's ratio. In our test on 51 measured crystals, with r²SCAN's elastic constants, Slack's was typically off by a factor of 2.6, either way. The ground state's own program gives the stresses. Our own scripts fit the elastic constants to them, and apply the published formulas."}, "values": {"longitudinal_sound_speed_of_a_polycrystal_in_km/s": 3.67, "shear_sound_speed_of_a_polycrystal_in_km/s": 2.08, "Debye_mean_of_the_sound_speeds_in_km/s": 2.24, "highest_sound_speed_in_any_direction_in_km/s": 4.3, "lowest_sound_speed_in_any_direction_in_km/s": 1.66, "acoustic_impedance_of_a_polycrystal_in_MRayl": 27.4, "Debye_temperature_from_the_elastic_constants_in_K": 223, "least_lattice_thermal_conductivity_at_300_K_by_Cahill's_model_in_W/(m_K)": 0.47, "lattice_thermal_conductivity_at_300_K_by_Slack's_formula_in_W/(m_K)": 10.7}, "structure": {"cell": {"a": 5.974}, "sites": [["Pb", "4a", 0, 0, 0], ["S", "4b", 0.5, 0.5, 0.5]], "relaxed_in": "r²SCAN", "starting_structure": "a measured one from the Crystallography Open Database"}, "notes_on_the_results": {"notes": ["Sound, from the elastic constants by the DFT code's r²SCAN: in a polycrystal 3.67 km/s lengthwise and 2.08 in shear, from a bulk modulus of 57.7 GPa, a shear modulus of 32.1 GPa and a density of 7.45 g/cm³. Its acoustic impedance is 27.4 MRayl.", "The three waves' speeds in km/s are 4.30, 1.66 and 1.66 along a. Over all directions they range from 1.66 to 4.30.", "Debye temperature: 223 K, from a mean speed of 2.24 km/s, which is over the single crystal's directions and weights the slowest waves most.", "Cahill's model gives 0.47 W/(m K) at 300 K for the conductivity that its lattice would have as a glass, which is roughly the least that it could have.", "Slack's formula gives 11 W/(m K) at 300 K, for 2 atoms in the primitive cell and a Grüneisen parameter of 1.58, which is only guessed from Poisson's ratio, 0.27. No scattering of phonons was calculated."]}, "run_times": {"this_calculation": ["r²SCAN relaxation in a fixed cell for the elastic constants, 2 runs (2 atoms, 7×7×7 k-mesh, 1 step): 3 to 4 s each on 4 vCPUs (Intel Xeon)."]}}